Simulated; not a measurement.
{"formula": "Mn4Ir7Ge6", "space_group": "Im-3m", "property": "phonon-limited electrical resistivity", "method": {"name": "An attempt at harmonic phonons and their coupling to each spin's electrons by linear response in PBEsol, without spin–orbit coupling", "program": "dft", "known_error": "It leaves out magnons and disorder of the spins, and in our tests it gave 0.24 to 0.79 times the measured resistivities of seven magnets that are ordered at 300 K, and Fe's current a polarisation of 21%, against 77% measured in a film (arXiv:2412.20531)."}, "notes": ["It's in PBEsol since we don't run r²SCAN's linear response on magnets.", "The remaining notes are on the crystal's structure and ground state.", "r²SCAN can give a metal moments that are too large, or that the real one lacks, and can choose the wrong order."], "caution": "The crystal's structure or ground state is in some doubt; see the notes after the results.", "structure": {"cell": {"a": 8.036}, "sites": [["Mn", "8c", 0.25, 0.25, 0.25], ["Ir", "2a", 0, 0, 0], ["Ir", "12d", 0.25, 0, 0.5], ["Ge", "12e", 0.3068, 0, 0]], "relaxed_in": "r²SCAN", "starting_structure": "a calculated one from the Materials Project"}, "values": {"resistivity_300K_microohm_cm": null}, "ground_state": {"method": "r²SCAN", "program": "dft", "energy_above_hull_meV_per_atom": 43, "magnetic_order": "ferromagnetic", "kind_of_order_is_decided_in_this_method": false}, "notes_on_the_results": {"notes": ["No value is given. In PBEsol it has an imaginary harmonic phonon, of 2.1i meV at q = (0.5, 0.5, 0) in the reciprocal axes of the cell that is given, but the energy's curvature along that mode is only −0.068 eV/Å². That is small enough to be an error of the meshes or the functional. In that phonon, Mn has 85% of the atoms' mean square displacement. Of the mean square motion between Mn and its nearest neighbours (Ge and Ir), 17% is along the bonds and the rest across them. There were 2 runs, in which the phonons' mesh, the k-points and the Fermi surface's mesh stood for supercells of the following widths. At 14, 28 and 83 Å, a calculated phonon was imaginary, at 1.4i meV. At 14, 41 and 83 Å, a calculated phonon was imaginary, at 2.1i meV. For the linear response, the crystal was first relaxed again in PBEsol, where its volume is 2.7% smaller. The moments within its atoms' spheres are 13% below the ground state's, and its net moment is 16.42 μB per formula unit, against the ground state's 18.48.", "The remaining notes are on the crystal's structure and ground state.", "The magnetic order is undecided, since the lowest states are too close to rank with confidence."]}, "run_times": {"this_property": ["PBEsol single point, 2 runs (17 atoms, spin-polarised): 10 s (32 k-points) and 26 s (7×7×7 k-mesh) on 4 vCPUs (AMD EPYC).", "PBEsol relaxation (17 atoms, 6×6×6 k-mesh, spin-polarised, 5 steps): 13 s on 16 vCPUs (AMD EPYC).", "PBEsol DFPT electron–phonon coupling with its ground state and Boltzmann resistivity, stopped early after an imaginary phonon, 2 runs (17 atoms, 2×2×2 q-mesh, spin-polarised): 90 min (4×4×4 k-mesh) and 1.8 h (6×6×6 k-mesh) on 60 vCPUs (Intel Xeon).", "Together these used 196 vCPU-hours."]}}